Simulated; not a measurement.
{"formula": "LaFe3Al9", "space_group": "C2/m", "property": "magnetic moments under pressure", "method": {"name": "r²SCAN, from cells of slightly less and more volume with the shape and atoms relaxed, at 0 K", "program": "dft", "known_error": "In our tests of r²SCAN on three strongly magnetic metals, the net moment's fall with pressure was within 12% of the measured one in two of them, but three times too small in YFe₂, and in 29 crystals whose d ln m/d ln V was 1 or more, another meta-GGA found no magnetic order in half, and typically differed by a factor of two in the rest."}, "notes": ["The remaining notes are on the crystal's structure and ground state.", "r²SCAN puts the magnetic metals Cr, Fe and Co too low in energy beside many of their compounds, so one that has been made can seem unstable, most of all where that element is among its competing phases.", "r²SCAN can give a metal moments that are too large, or that the real one lacks, and can choose the wrong order."], "caution": "The crystal's structure or ground state is in some doubt; see the notes after the results.", "structure": {"cell": {"a": 5.051, "b": 12.785, "c": 6.736, "beta": 110.8}, "sites": [["La", "2a", 0, 0, 0], ["Fe", "2d", 0, 0.5, 0.5], ["Fe", "4e", 0.25, 0.25, 0], ["Al", "2c", 0, 0, 0.5], ["Al", "8j", 0.0992, 0.3837, 0.2208], ["Al", "8j", 0.1742, 0.1783, 0.3414]], "relaxed_in": "r²SCAN", "starting_structure": "a guess, made by putting other elements into another crystal's structure, and relaxing or resizing it with learned potentials"}, "values": {"log_moment_slope_with_log_volume": 1.48, "hydrostatic_bulk_modulus_GPa": 105}, "ground_state": {"method": "r²SCAN", "program": "dft", "energy_above_hull_meV_per_atom": 18, "magnetic_order": "ferromagnetic", "kind_of_order_is_decided_in_this_method": false}, "notes_on_the_results": {"notes": ["With 2% less and more volume (steps of 0.02 in ln V), and the shape and atoms relaxed, in the same magnetic order, the pressure changes by +2.18 and −2.00 GPa, which is a bulk modulus of 105 GPa. Each 1% of volume changes a by 0.32%, b by 0.38% and c by 0.29%, and the angles too.", "The integral of the spin density's size, which is 0.59 μB per atom, changes by −2.99% when squeezed and by +2.92% when stretched, so d ln m/d ln V is 1.48. The net moment changes by −0.129 and +0.119 μB per formula unit.", "The remaining notes are on the crystal's structure and ground state.", "The magnetic order is undecided, since the lowest states are too close to rank with confidence."]}, "run_times": {"this_property": ["r²SCAN relaxation in a fixed cell, 7 runs (13 atoms, 450 k-points, spin-polarised): from 35 s to 85 s (both of those: 3 steps) on 16 vCPUs, summing to 7.0 min."]}}